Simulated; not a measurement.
{"formula": "La2Pd3AgAl4", "space_group": "P-4m2", "property": "plasma frequency and Fermi velocity", "method": {"name": "r²SCAN", "program": "The DFT code and BoltzTraP2 26.3.1", "known_error": "In our tests on 28 metals, its plasma frequencies missed the measured ones by 13% in the median and were mostly too high, most of all in the magnets Fe and FeSn, at 1.7 and 2.6 times the measured."}, "notes": ["BoltzTraP2 interpolated the bands from 660 irreducible k-points. The sums over the Fermi surface are at 300 K, without spin–orbit coupling. The plasma frequency is Drude's, unscreened. All electrons are taken to have one mean free path λ, which isn't calculated. Correlations that make electrons heavier are left out."], "values": {"plasma_frequency_eV": 4.3, "rms_fermi_velocity_1e5_m_per_s": 4.45, "resistivity_times_mean_free_path_1e-16_ohm_m2": 12.5, "lowest_plasma_frequency_eV": 3.09, "highest_plasma_frequency_eV": 4.79, "resistivity_times_mean_free_path_along_best_axis_1e-16_ohm_m2": 9.86, "resistivity_times_mean_free_path_along_worst_axis_1e-16_ohm_m2": 27.0}, "structure": {"cell": {"a": 4.441, "c": 10.204}, "sites": [["La", "2g", 0, 0.5, 0.2504], ["Pd", "1a", 0, 0, 0], ["Pd", "2g", 0, 0.5, 0.6259], ["Ag", "1b", 0.5, 0.5, 0], ["Al", "1c", 0.5, 0.5, 0.5], ["Al", "1d", 0, 0, 0.5], ["Al", "2g", 0, 0.5, 0.8711]], "relaxed_in": "r²SCAN", "starting_structure": "a calculated one from the Alexandria database"}, "ground_state": {"method": "r²SCAN", "program": "dft", "energy_above_hull_meV_per_atom": 40, "magnetic_order": "none"}, "notes_on_the_results": {"notes": ["The plasma frequency is 4.79 eV in the ab plane and 3.09 along c, with a root mean square of 4.30. On their own k-mesh, these sums have 0.72 states per eV and atom at the Fermi level.", "The resistivity times λ is 9.86 × 10⁻¹⁶ Ω m² in the ab plane and 27.0 along c, with a harmonic mean of 12.5."]}, "run_times": {"this_property": ["r²SCAN single point with band energies (10 atoms, 256 k-points, bands at 50 k-points): 24 s on 4 vCPUs (AMD EPYC).", "r²SCAN single point with band energies, 6 runs (10 atoms, 256 k-points): from 14 s (bands at 115 k-points) to 27 s (bands at 660 k-points) on 16 vCPUs (AMD EPYC), summing to 2.0 min.", "BoltzTraP2, band interpolation and Boltzmann transport, 4 runs (10 atoms, 8 bands): from 4 s (50 irreducible k-points) to 6 s (660 irreducible k-points) on 4 vCPUs (AMD EPYC), summing to 19 s.", "Together these used 35 vCPU-minutes."]}}